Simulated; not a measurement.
{"formula": "C16H14Br2CuN2O4", "space_group": "C2/c", "property": "effective masses", "method": {"name": "r²SCAN+rVV10 without spin–orbit coupling or phonons, as the bare bands' conductivity masses, averaged over each edge's carriers at 300 K", "program": "The DFT code and BoltzTraP2 26.3.1"}, "notes": ["A carrier's mass is the harmonic mean over directions.", "The distance to the next band is the least at one k-point, among the states within 0.1 eV of the edge.", "A density-of-states mass is that of one band with both spins which would hold as many carriers.", "The moments are held in their order, which a real crystal may have lost at 300 K. Another order, even of nearly the same energy, can halve or double a heavy mass.", "Values are capped at 50 mₑ. A heavier mass is only rough, and the interpolation's noise can make it far too light.", "Coordinates of k are in the reciprocal axes of the conventional cell.", "The remaining notes are on the crystal's structure and ground state.", "Without a U, the gap in r²SCAN+rVV10 of a compound with moments on an open d shell can be several times too narrow.", "r²SCAN+rVV10 can choose the wrong magnetic order, or give one to a crystal that really has none."], "caution": "Some of these results are doubtful; see the notes after them.", "values": {"electron_mass_mₑ": "over 50", "electron_masses_by_direction_mₑ": {"along b": "over 50", "at 11° from a": "over 50", "at 11° from the normal to the ab plane": "over 50"}, "electron_density_of_states_mass_mₑ": 12, "effective_density_of_conduction_states_at_300_K_per_cm3": 1.1e+21, "conduction_bottom_at": "Γ", "distance_to_the_next_conduction_band_of_its_spin_eV": 0.0, "distance_to_the_conduction_bottom_of_the_other_spin_eV": 0.87, "hole_mass_mₑ": 3.2, "hole_masses_by_direction_mₑ": {"along b": 1.1, "at 2° from [101]": 39, "at 7° from [10−1]": "over 50"}, "hole_density_of_states_mass_mₑ": 3.5, "effective_density_of_valence_states_at_300_K_per_cm3": 1.6e+20, "valence_top_at": "zone-boundary point k = (1, 0, 0)", "distance_to_the_next_valence_band_of_its_spin_eV": 0.0, "distance_to_the_valence_top_of_the_other_spin_eV": 0.05}, "structure": {"cell": {"a": 22.742, "b": 3.739, "c": 20.885, "beta": 115.86}, "sites": [["N", "8f", 0.0515, 0.0575, 0.4458], ["H", "8f", 0.0032, 0.1882, 0.6904], ["H", "8f", 0.0516, 0.2119, 0.2158], ["H", "8f", 0.057, 0.0833, 0.6514], ["H", "8f", 0.1377, 0.142, 0.4411], ["H", "8f", 0.1531, 0.4517, 0.6837], ["H", "8f", 0.2419, 0.0439, 0.5324], ["H", "8f", 0.2274, 0.0077, 0.7742], ["Cu", "4a", 0, 0, 0], ["C", "8f", 0.0246, 0.0284, 0.1723], ["C", "8f", 0.1144, 0.0358, 0.4728], ["C", "8f", 0.128, 0.2837, 0.0837], ["C", "8f", 0.1546, 0.1149, 0.0409], ["C", "8f", 0.1727, 0.4192, 0.1506], ["C", "8f", 0.2226, 0.0883, 0.0654], ["C", "8f", 0.2394, 0.3876, 0.1742], ["C", "8f", 0.264, 0.2191, 0.1313], ["O", "8f", 0.0259, 0.2366, 0.3805], ["O", "8f", 0.0656, 0.3197, 0.0638], ["Br", "8f", 0.1444, 0.3518, 0.8343]], "relaxed_in": "r²SCAN+rVV10", "starting_structure": "a measured one from the Crystallography Open Database"}, "ground_state": {"method": "r²SCAN+rVV10", "program": "dft", "energy_above_hull_meV_per_atom": 392, "magnetic_order": "ferromagnetic", "kind_of_order_is_decided_in_this_method": false}, "notes_on_the_results": {"notes": ["The conduction band comes within 0.02 eV of its bottom at the zone-boundary point k = (1, 0, 0) too.", "Electrons, whose edge lies at Γ: 89 mₑ along b, 130 at 11° from a and 430 at 11° from the normal to the ab plane, with a harmonic mean of 140. Their band comes within 0.02 eV of that edge at the zone-boundary point k = (1, 0, 0), where the gap counts as direct. Their density-of-states mass, that of one band with both spins which would hold as many carriers as all their valleys do, is 12.3 mₑ. Two bands of one spin meet at the edge, to within 5 meV. The other spin's edge lies about 0.87 eV higher.", "Holes, whose edge lies at the zone-boundary point k = (1, 0, 0): 1.10 mₑ along b, 38.8 at 2° from [101] and 1000 at 7° from [10−1], with a harmonic mean of 3.19. Their density-of-states mass, that of one band with both spins which would hold as many carriers as all their valleys do, is 3.48 mₑ. At the edge's own wavevector, the next band of its spin lies 0.02 eV lower. Among the states within 0.1 eV of the edge, that vertical distance falls to zero. The other spin's edge lies about 0.05 eV lower.", "HSE06 puts the valence top at Γ, so the holes' masses may differ from these.", "The gap of these bands, 1.26 eV, is well under HSE06's, 2.59, but HSE06 can overstate the gaps of such compounds, so either may be the nearer.", "The interpolation failed our checks on a uniform k-mesh of 80 points, so these masses are from one of 216, with any finer points near the band edges.", "A check of the slopes at some points suggests that the interpolation makes the electrons about 12% too heavy.", "The remaining notes are on the crystal's structure and ground state.", "The crystal's relaxation moved far from the starting structure.", "Its volume ends 7% smaller and its cell's a ends 8% shorter than in the measured structure from which it began. The calculation leaves out thermal and zero-point expansion.", "The magnetic order is undecided, since the lowest states are too close to rank with confidence."], "on_the_method": {"known_error": "We have no test on magnets or on crystals of molecules or on bands as narrow as its electrons' and holes', whose masses depend strongly on the functional, and whose real carriers often hop as small polarons."}}, "run_times": {"this_property": ["r²SCAN+rVV10 single point with band energies, 12 runs (78 atoms, 60 k-points, spin-polarised): from 26 s (bands at 1 k-point) to 9.4 min (bands at 320 k-points) on 16 vCPUs, summing to 41 min.", "BoltzTraP2, band interpolation and Boltzmann transport, 2 runs (78 atoms, 12 bands): 5 s (264 irreducible k-points) and 6 s (263 irreducible k-points) on 4 vCPUs (AMD EPYC).", "Together these used 11 vCPU-hours."]}}